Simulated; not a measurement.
{"formula": "K3La(PO4)2", "space_group": "P2_1/m", "property": "Bader charges", "method": {"name": "r²SCAN, with Bader's analysis of the density", "program": "our DFT code", "known_error": "In our tests on over 100 crystals, our DFT code's and VASP's mean charges of an element differed by 0.01 e in the median, and by about 0.3 e at most, in perchlorates, where our DFT code's match a calculation with all the electrons."}, "notes": ["A Bader charge is not an oxidation state: in a salt it's usually smaller, and in an alloy it also counts how the atoms share the space.", "Our own script averages the atoms' charges, and gives any maximum of the density on a bond between two like atoms of a non-metal or metalloid to those atoms.", "The remaining notes are on the crystal's structure and ground state.", "The gap in r²SCAN is typically 20 to 30% too narrow, by our tests."], "values": {"mean_charges_e": {"K": 0.87, "La": 2.28, "P": 3.85, "O": -1.57}, "mean_basin_volumes_Å3": {"K": 18.2, "La": 18.0, "P": 2.8, "O": 15.8}}, "structure": {"cell": {"a": 7.483, "b": 5.66, "c": 9.66, "beta": 90.86}, "sites": [["K", "2e", 0.0095, 0.25, 0.1898], ["K", "2e", 0.3003, 0.25, 0.9165], ["K", "2e", 0.8614, 0.25, 0.5956], ["La", "2e", 0.5081, 0.25, 0.2931], ["P", "2e", 0.2971, 0.25, 0.5749], ["P", "2e", 0.7394, 0.25, 0.9153], ["O", "2e", 0.2149, 0.25, 0.4268], ["O", "2e", 0.5027, 0.25, 0.5609], ["O", "2e", 0.6827, 0.25, 0.0689], ["O", "2e", 0.9419, 0.25, 0.9013], ["O", "4f", 0.2376, 0.0268, 0.6536], ["O", "4f", 0.3403, 0.5275, 0.1566]], "relaxed_in": "r²SCAN", "starting_structure": "a calculated one from the Materials Project"}, "ground_state": {"method": "r²SCAN", "program": "our DFT code", "energy_above_hull_meV_per_atom": 0, "magnetic_order": "none"}, "run_times": {"this_property": ["Our DFT code, r²SCAN single point with Bader charges (28 atoms, 90 k-points): 17 s on 16 vCPUs (AMD EPYC)."]}}